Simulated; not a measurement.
{"formula": "Zr2RhZn", "space_group": "P4/mmm", "property": "optical response and colour of a metal", "method": {"name": "r²SCAN", "program": "dft", "known_error": "In our tests on 21 metals, its reflectance near 633 nm missed the measured one by 4 percentage points in the median, but by 19 to 28 in copper, TiN and AuAl₂, and in an earlier test by 38 in VN."}, "notes": ["The spectrum is that of independent particles, without local fields or spin–orbit coupling. The free electrons' damping isn't calculated, but taken as 0.1 eV. The transitions between bands are smeared by 0.1 eV, and their lifetimes, which would smooth peaks and dips, are left out.", "A reflectance is a flat surface's at normal incidence, and the colour is that of its mirror reflection in daylight. They and ε are means over polarisations. The film is free-standing and has that mean ε, and the sunlight is AM1.5G. The sphere is far smaller than the wavelength, and a value for a range is a mean over photon energy.", "The lowest plasmon is taken as the first energy at which ε₁ rises through zero with an ε₂ under 2, or under 5 if that zero is sharp. The strongest peak of energy loss can lie far higher. Over 8 eV ε₁ often grazes zero, so the plasmon can be many eV wide, and another zero could have counted. Its energy hasn't been tested against measurement."], "structure": {"cell": {"a": 3.345, "c": 6.436}, "sites": [["Zr", "2g", 0, 0, 0.245], ["Rh", "1c", 0.5, 0.5, 0], ["Zn", "1d", 0.5, 0.5, 0.5]], "relaxed_in": "r²SCAN", "starting_structure": "a calculated one from the Alexandria database"}, "values": {"unscreened_plasma_energy_of_free_electrons_eV": 4.43, "least_unscreened_plasma_energy_over_polarisations_eV": 4.16, "polarisation_of_plasmon_and_onset": "none, as they are those of the mean ε", "lowest_plasmon_eV": 15.29, "interband_onset_eV": null, "reflectance_percent": {"450 nm": 45, "550 nm": 58, "633 nm": 60, "650 nm": 60}, "permittivity_at_633_nm": {"ε1": -4.7, "ε2": 23}, "interband_ε2": {"0.5 eV": 64, "0.75 eV": 46, "1 eV": 32, "1.25 eV": 28, "1.5 eV": 25, "2 eV": 21, "3 eV": 10, "5 eV": 9.2}, "plasmonic_quality_−ε1/ε2_at_633_nm": 0.2, "colour_CIELAB": {"L*": 80, "a*": -3, "b*": 11, "C*": 12}, "sunlight_absorbed_by_an_opaque_piece_percent": 41, "daylight_through_a_10_nm_film_percent": 24, "width_of_hyperbolic_range_eV": 0.0, "absorption_of_a_small_sphere_in_water_um2_per_um3": {"400 to 700 nm": 18, "700 to 1350 nm": 5.2}, "mean_interband_ε2_from_800_to_2500_nm": 37}, "ground_state": {"method": "r²SCAN", "program": "dft", "energy_above_hull_meV_per_atom": 49, "magnetic_order": "none"}, "notes_on_the_results": {"notes": ["The free electrons' plasma energy is 4.43 eV (4.6 across c and 4.2 along c). The mean ε₁ first rises through zero at 1.63 eV, but with an ε₂ of 24 that is too damped to count as a plasmon. The lowest zero that is sharp, or has little loss, is the plasmon at 15.29 eV.", "Up to 8 eV, the mean ε₂ of the transitions between bands has a local peak of 16 at 4.0 eV. It is already over 1 at 0.3 eV, the lowest energy that is looked at, so no onset is given. A clear window, in which it stays under 1 just above the plasmon, is looked for only where the plasmon lies under 5 eV.", "At 633 nm, depending on the polarisation, it reflects 58% across c and 64% along c, a contrast of 6 points.", "Between 0.5 and 5 eV, a small sphere of it in water absorbs with its most prominent peak at 2.83 eV, where its cross-section for each volume is 26 μm² per μm³ and ε is −0.58 + 9.5i for the polarisation that absorbs most. By 5 eV that cross-section has risen further, to 58. The sphere's plasmon needs ε₁ near −3.5 and a small ε₂.", "From 1.06 eV to 1.41 eV, ε₁ is negative for one polarisation and positive for another, and that is the widest of several such stretches. But to count as hyperbolic it has to be larger in size than ε₂ in both, and no such range is 0.05 eV wide. Within that stretch it comes nearest at 1.20 eV, where ε is −7.9 + 28i across c and 2.4 + 33i along c."]}, "run_times": {"this_property": ["r²SCAN single point with independent-particle optics (4 atoms, 810 k-points, 405-point k-mesh for the optics, 65 bands, k·p interpolation between the k-points): 27 s on 4 vCPUs (AMD EPYC)."]}}